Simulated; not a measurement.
{"formula": "CaLa3Ga4", "space_group": "P4/mmm", "property": "orbital make-up of the electronic states", "method": {"name": "r²SCAN, with Löwdin's projections of the states", "program": "our DFT code", "known_error": "In our tests on 61 crystals, our DFT code and VASP agreed within 0.05 eV on a centre and 1 point on a share nine times in ten, but another choice of orbitals often changes a share by 10 to 60% of itself, and typically moves a centre by 0.1 eV, or by 0.3 for an early metal's d and 0.7 for a metal's p."}, "notes": ["Our DFT code projects the states on free atoms' orbitals, made orthogonal by Löwdin's method, and our own script averages over energy, so counts and shares are approximate.", "A shell's centre is the mean energy of the middle 80% of its filled states, over all its element's atoms, and its marks are the means around their 10% and 90% points. Its count includes its share of the bonds, so a formally empty shell has one too.", "Energies are from the Fermi level, and states are counted down to −12 eV, or −17 for La 5d, Ga 4s and Ga 4p. A shell may have gaps between its marks, so its centre is a mean and needn't be a level. Weight in a distant band can pull a mark far out, and the centre too.", "Densities of states are of both spins, and are converged to about 5%, except beside narrow peaks and in dips. Those at the Fermi level are averaged over about 0.1 eV, so beside a steep edge they take in its tail.", "The rest of the states lies in shells that aren't named, such as most elements' outer s, or in no orbital, as between the atoms. Most metals' empty p shells aren't projected on, so their neighbours' counts and shares take in part of that weight.", "The empty d shell of Ca is projected on for the shares, and not for the counts.", "The d shells of Ca and La are wide enough to take in part of the neighbours' states, so their weight in the filled states and at the Fermi level can be too high.", "The f shell of La is empty in the free atom, so its count is mixed in from other states, and its weight in the filled states and at the Fermi level depends much on the projection."], "structure": {"cell": {"a": 5.277, "c": 7.559}, "sites": [["Ca", "1a", 0, 0, 0], ["La", "1b", 0, 0, 0.5], ["La", "1c", 0.5, 0.5, 0], ["La", "1d", 0.5, 0.5, 0.5], ["Ga", "4i", 0, 0.5, 0.2433]], "relaxed_in": "r²SCAN", "starting_structure": "a calculated one from the Alexandria database"}, "values": {"filled_shells": {"La 5d": {"electrons_per_atom": 2.2, "centre_eV": -1.97, "lower_mark_eV": -5.9, "upper_mark_eV": -0.2}, "La 4f": {"electrons_per_atom": 0.2, "centre_eV": -0.96, "lower_mark_eV": -3.6, "upper_mark_eV": -0.2}, "Ga 4s": {"electrons_per_atom": 1.3, "centre_eV": -5.86, "lower_mark_eV": -6.7, "upper_mark_eV": -4.0}, "Ga 4p": {"electrons_per_atom": 2.1, "centre_eV": -1.42, "lower_mark_eV": -3.5, "upper_mark_eV": -0.3}}, "states_at_the_fermi_level_per_eV_per_atom": 0.66, "mean_states_per_eV_per_atom_in_ranges_from_the_fermi_level": {"−1.5 to 0 eV": 0.72, "−0.3 to 0 eV": 0.85, "0 to 0.3 eV": 0.54, "0 to 1.5 eV": 0.89}, "shares_at_the_fermi_level_percent": {"La 5d": 47, "Ga 4p": 33, "Ca 3d": 7, "La 4f": 6, "Ga 4s": 3, "the rest": 4}, "states_at_the_fermi_level_per_eV_per_atom_of_its_element": {"Ca 3d": 0.36, "La 5d": 0.83, "La 4f": 0.11, "Ga 4s": 0.036, "Ga 4p": 0.44}}, "ground_state": {"method": "r²SCAN", "program": "our DFT code", "energy_above_hull_meV_per_atom": 89, "magnetic_order": "none"}, "notes_on_the_results": {"notes": ["Within 1.5 eV of the Fermi level the density of states, per eV and atom and averaged over about 0.1 eV, is highest (1.65) at +1.35 eV. Within 1.5 eV of the Fermi level it is lowest (0.32) at +0.50 eV."]}, "run_times": {"this_property": ["Our DFT code, r²SCAN single point with density of states, 2 runs (8 atoms, 245 k-points, 1,521-point k-mesh for the density of states): 14 to 15 s each on 16 vCPUs (AMD EPYC).", "Of these, the runs added for the analysis of the shells (methods run: r²SCAN) used 4.0 vCPU-minutes.", "Of these, the runs added for the analysis of the Fermi level (methods run: r²SCAN) used 3.7 vCPU-minutes.", "A calculation may also rest on runs that weren't added for it."]}}